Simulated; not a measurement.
{"step": "CH3N* → CH2N* + H*", "face": "tetragonal WSi₂(112)", "about": "Part of a network of reactions for the thermal atomic layer deposition of WSi2 on itself. The slab was cut from the crystal at rev-vdW-DF2's lattice (a = 3.226, c = 7.858 Å), and is 8.4 Å thick, with its lowest 57% of atoms held and Si outermost. In rev-vdW-DF2 it had the lowest surface energy of 19 endings of 9 low-index faces that aren't polar, each in its smallest cell, at chemical potentials midway between those of the film's equilibria with its two neighbouring solids. In rev-vdW-DF2's tests of this slab with Cl, CO and an adatom, a finer k-mesh than the energies' moved an energy of adsorption by up to 0.005 eV (0.3%), a wider cell (where the site was the same) by 0.04 eV (2.4%), and more held layers by 0.09 eV (5.5%), where the percentages are of those energies' mean size. Its outer atoms shift off their symmetric places, in patterns that lie within 0.02 eV a cell of one another. The film is taken to be this form of the crystal, though it may grow in another, or be amorphous.", "method": "Plane-wave PAW DFT in our DFT code. rev-vdW-DF2 made the structures and vibrations, from starts that learned potentials proposed, and r²SCAN+rVV10, optB88-vdW and RPBE are single points on those structures. optB88-vdW is close kin to rev-vdW-DF2, so their agreement shows little, and RPBE has no dispersion, so it binds large fragments too weakly. A star marks what is adsorbed. Each fragment is alone in its cell on a clean face, where a film that grows is crowded and rough. Energies are electronic, with no zero-point energy unless they say so. The slab is W24Si60, with its lowest 48 atoms held, in a cell of 1.24 nm² by 25 Å, with a dipole correction. Its k-mesh is 2×2 shifted for structures and 3×3 for energies, which are extrapolated from a Gaussian smearing of 0.2 eV. Each energy had a search for lower electronic states. rev-vdW-DF2's also tested for a magnet, and the other methods have spin only where it found one. Wavenumbers are with the slab held still, so by the reduced mass the stretch of a bond to one of its atoms is too low, by up to about half where that atom is much the lighter. Reactants and products are each at their lowest found, and apart, from runs that aren't among those timed here. Atoms count as bonded within 1.22 times the sum of their covalent radii plus 0.1 Å, and hollows of different stacking aren't told apart.", "search": "The learned potential PET-MAD began 18 scans and 40 guesses with the bonds half made, and refined the lowest, which it also tried at 24 other places. Another learned potential climbed from 32 copies of the lowest tops. DFT tried 4 of the lowest paths, and a lower one may exist. Moves between sites and conformers are taken to be faster than the step. One calculator jumped between all these structures, which is the likely cause of any warning on its trajectory's energy.", "known_errors": ["Against 15 barriers of small molecules on Ru, Rh, Ir and NiAl, derived from measurements (three are those of functionals that match molecular beams, one of them RPBE), the mean absolute error was 0.41 eV (46% of the mean size) in rev-vdW-DF2, 0.50 (55%) in r²SCAN+rVV10, 0.35 (39%) in optB88-vdW and 0.16 (18%) in RPBE. On average rev-vdW-DF2 put the 7 from the gas 0.56 eV (77%) too low, the 5 splittings on the surface 0.29 eV (31%) too low and the 3 recombinations 0.28 eV (22%) too high. In rev-vdW-DF2, 29 differences between them of over 0.2 eV (0.87 on average) were 58% off, and 86% had the right sign. So rev-vdW-DF2 missed our pass mark (0.2 eV and 25%, with differences under 50% off and 85% right in sign). RPBE met it. Trends between faces are barely tested. No measured case had a halogen, a precursor or a large ligand, or was on Mo or a silicide.", "A random 162 steps were searched again on PET-MAD alone, about three times as hard and from another seed. In rev-vdW-DF2 its top was over 0.1 eV lower (about 14% of a typical barrier) in 24, and that much higher in 11. Only 10 of the lower ones were converged saddles that lead to the products, and those were at most 0.5 eV lower.", "As a test of the program alone, VASP made r²SCAN+rVV10 single points on the same structures for 1099 steps of smaller fragments without spin. Its barriers differed from our DFT code's by a mean 0.004 eV (0.6% of their mean size), and by at most 0.03."], "outcome": "The top is a saddle that was converged on DFT's forces, with a negative curvature along its mode. DFT relaxations from its two sides gave the structures before and after it. Those could stop at 0.05 eV/Å, so either may be a shelf and no true minimum.", "top_above_the_reactants_eV": {"rev-vdW-DF2": 1.42, "r²SCAN+rVV10": 1.43, "optB88-vdW": 1.42, "RPBE": 1.34, "range": "0.09 eV, 6% of their mean size (0.01 eV without RPBE)"}, "reaction_energy_eV": {"rev-vdW-DF2": 0.06, "r²SCAN+rVV10": -0.06, "optB88-vdW": 0.05, "RPBE": 0.0, "range": "0.12 eV, of values near zero (0.12 eV without RPBE)", "signs": "differ"}, "rates": {"about": "By transition-state theory, at kT/h over the highest in free energy of the top and the two sides, with no tunnelling, diffusion or count of equivalent paths. Where two fragments meet, a constant is per site, and is to be multiplied by both coverages. The adsorbate's atoms vibrate harmonically on a rigid slab, with imaginary modes and those under 50 cm⁻¹ raised to that, which understates the entropy of what is loosely bound.", "°C": [200, 300, 400], "forward": {"rev-vdW-DF2_zero_point_change_to_the_top_eV": -0.18, "rev-vdW-DF2_prefactor_over_the_top_at_300_°C_per_s": "8.2e+12", "log10_rate_constant_per_s": {"rev-vdW-DF2": [-0.3, 2.1, 3.7], "r²SCAN+rVV10": [-0.4, 2.0, 3.7], "optB88-vdW": [-0.3, 2.1, 3.7], "RPBE": [0.5, 2.8, 4.3], "range": [0.9, 0.8, 0.6], "range_without_RPBE": [0.1, 0.1, 0.0]}}, "backward": {"rev-vdW-DF2_zero_point_change_to_the_top_eV": -0.06, "rev-vdW-DF2_prefactor_over_the_top_at_300_°C_per_s": "1.9e+13", "log10_rate_constant_per_s": {"rev-vdW-DF2": [-0.6, 1.9, 3.7], "r²SCAN+rVV10": [-2.0, 0.8, 2.7], "optB88-vdW": [-0.7, 1.8, 3.5], "RPBE": [-0.3, 2.1, 3.8], "range": [1.7, 1.3, 1.1], "range_without_RPBE": [1.4, 1.1, 1.0]}}}, "in_rev-vdW-DF2": {"apart": {"CH3N*": "N to 2 Si and 1 W", "CH2N*": "C to 1 Si; N to 2 Si", "H*": "H to 1 Si"}, "along_the_path": {"before": {"eV_against_the_top_on_the_structures_mesh": -1.22, "parting_C1–H3_Å": 1.1, "bonded": "N to 2 Si"}, "top": {"eV_against_the_top_on_the_structures_mesh": 0.0, "parting_C1–H3_Å": 1.76, "bonded": "H to 1 Si; N to 2 Si"}, "after": {"eV_against_the_top_on_the_structures_mesh": -0.57, "parting_C1–H3_Å": 3.11, "bonded": "H to 1 Si; N to 2 Si"}}, "at_the_top": {"bonds_to_the_slab_Å": {"H3–Si(s)": [1.61], "N5–Si(s)": [1.79, 1.88]}, "own_bonds_Å": {"C1–H2": 1.1, "C1–H4": 1.09, "C1–N5": 1.33}, "bader_charge_e": -1.61, "bader_charges_e": {"C1": 0.52, "H2": 0.06, "H3": -0.46, "H4": 0.06, "N5": -1.79}, "work_function_eV": {"clean": 4.63, "with_it": 4.14}, "largest_move_of_a_slab_atom_Å": 0.49, "wavenumbers_cm-1": "765i 147 209 311 457 475 546 832 940 1127 1291 1443 1496 2976 3071", "structure_Å": "C1 0.00 0.00 2.06; H2 0.82 0.48 2.61; H3 -0.96 1.36 1.49; H4 -0.92 -0.22 2.61; N5 0.27 -0.69 0.96; Si(s) -1.50 1.79 0.04; Si(s) -0.84 -1.17 -0.37; Si(s) 1.74 -1.41 0.04"}}, "doubts": ["Some of these results are doubtful; see the notes after them."], "notes_on_the_results": {"doubts": ["The top moves distant atoms of the slab by up to 0.43 Å, so its energy may include a change of the face itself."]}, "run_times": ["a search for a fragment's poses with the learned potential PET-MAD (89 atoms): 194 s on 16 vCPUs (AMD EPYC).", "a search for a step's saddles with the learned potential PET-MAD (89 atoms): 1,728 s on 16 vCPUs (Intel Xeon).", "rev-vdW-DF2 search for a saddle and its ends in our DFT code, with the learned potential PET-MAD choosing the steps, 2 runs (89 atoms): 523 to 1,049 s each on 16 vCPUs (AMD EPYC, Intel Xeon).", "rev-vdW-DF2 relaxation of a slab in our DFT code (84 atoms): 26 s on 16 vCPUs (AMD EPYC).", "rev-vdW-DF2 single point on a slab in our DFT code, with a search for lower electronic states, 3 runs (84 to 89 atoms): 16 to 420 s each on 16 vCPUs (AMD EPYC, Intel Xeon).", "r²SCAN+rVV10 single point on a slab in our DFT code, with a search for lower electronic states, 2 runs (84 to 89 atoms): 82 to 120 s each on 16 vCPUs (AMD EPYC).", "optB88-vdW single point on a slab in our DFT code, with a search for lower electronic states, 2 runs (84 to 89 atoms): 29 to 174 s each on 16 vCPUs (AMD EPYC, Intel Xeon).", "RPBE single point on a slab in our DFT code, with a search for lower electronic states, 2 runs (84 to 89 atoms): 19 to 137 s each on 16 vCPUs (AMD EPYC, Intel Xeon).", "searches for saddles and their ends with a learned potential, and not DFT (89 atoms): 16 s on one shared H100.", "rev-vdW-DF2 force constants of an adsorbate by finite differences in our DFT code (89 atoms): 310 s on 16 vCPUs (AMD EPYC)."]}